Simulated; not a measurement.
{"formula": "SrTbAuTe3", "space_group": "Cmcm", "property": "band gap", "method": {"name": "HSE06, without phonons or spin–orbit coupling, but for the values that name the coupling", "program": "our DFT code", "known_error": "In our tests on six semiconductors with 4f electrons in the core, HSE06's gap was narrower than the measured one, mostly an edge of absorption, by 0.35 eV on average and by up to 0.6."}, "notes": ["Real 4f levels can lie within the gap, and absorb light below it.", "Coordinates of k are in the reciprocal axes of the conventional cell.", "The remaining notes are on the crystal's structure and ground state.", "Tb is calculated as trivalent, with its 4f electrons held in the core, so their moment and levels are left out. Its PAW file is pslibrary's, regenerated with an added f projector that was set by agreement with VASP.", "The ground state's values with spin–orbit coupling are our DFT code's without it, plus the changes that VASP finds in r²SCAN, since our DFT code can't add it with our PAW files that hold 4f electrons in the core."], "caution": "The crystal's structure or ground state is in some doubt; see the notes after the results.", "values": {"band_gap_eV": 1.19, "gap_type": "indirect", "valence_top_at": "Γ", "conduction_bottom_at": "zone-boundary point k = (0, 1, 0)", "least_direct_gap_eV": 1.4, "least_direct_gap_at": "Γ", "band_gap_with_spin_orbit_eV": 1.0, "least_direct_gap_with_spin_orbit_eV": 1.21}, "structure": {"cell": {"a": 4.355, "b": 14.645, "c": 11.342}, "sites": [["Sr", "4c", 0, 0.2363, 0.25], ["Tb", "4a", 0, 0, 0], ["Au", "4c", 0, 0.5327, 0.25], ["Te", "4c", 0, 0.9117, 0.25], ["Te", "8f", 0, 0.3555, 0.5552]], "relaxed_in": "r²SCAN+rVV10", "starting_structure": "a calculated one from the Alexandria database"}, "ground_state": {"method": "r²SCAN+rVV10", "program": "our DFT code", "energy_above_hull_meV_per_atom": 10, "band_gap_eV": 0.87, "band_gap_with_spin_orbit_eV": 0.68, "magnetic_order_without_4f_moments": "none"}, "notes_on_the_results": {"notes": ["The gap with spin–orbit coupling is HSE06's, less the 0.19 eV that the coupling takes from the gap in VASP's r²SCAN on this structure. That is only an estimate, and may be too wide, since VASP's band edges weren't searched for. The least direct gap with it is estimated in the same way. The coupling can't be added in our DFT code, since our PAW files with 4f electrons in the core are only scalar-relativistic.", "The remaining notes are on the crystal's structure and ground state.", "The ground state's band edges weren't searched for again with spin–orbit coupling, so its gap with that may be too wide."]}, "run_times": {"this_property": ["Our DFT code, HSE06 single point with band energies (12 atoms, 48 k-points, bands at 2 k-points): 5.7 min on 16 vCPUs (Intel Xeon)."]}}